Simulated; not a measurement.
{"property": "core-level binding energies and their shifts (XPS)", "surface": "hydroxylated α-Al₂O₃(0001), with 15.3 bridging OH per nm²", "species": "What this step leaves on the surface.", "step": "Oxidant's insertion, on hydroxylated α-Al₂O₃(0001), with 15.3 bridging OH per nm²: first AlMe₃ monomer binds at O–H and loses Me as CH₄; and in this step O₃ enters the grafted atom's bond to Me", "equation": "O–AlMe₂* + O₃ → O–AlMe(OOOMe)*", "notation": "A star marks what is bound to the surface. The atoms before a grafted atom count the surface's hydrogens that its ligands have taken, and it may be bonded to more. Me is methyl.", "molecules": ["AlMe₃, trimethylaluminium (TMA)", "O₃, ozone"], "structure_from": "r²SCAN+rVV10 in our DFT code relaxed it, after a search with a learned potential. In that functional the step's energy is -3.84 eV, where a negative one is downhill. That doesn't show that the step occurs, and the product may have lower forms.", "series": ["Core levels after a step on several surfaces: first AlMe₃ monomer binds at X–H and loses Me as CH₄; and in this step O₃ enters the grafted atom's bond to Me, changing the surface", "Core levels after a step on hydroxylated α-Al₂O₃(0001), with 15.3 bridging OH per nm²: first AlL₃ binds at O–H and loses L as HL; and in this step O₃ enters the grafted atom's bond to L, changing the ligand L", "Core levels after a step on hydroxylated α-Al₂O₃(0001), with 15.3 bridging OH per nm²: first a precursor of Al binds at O–H and loses Me as CH₄; and in this step O₃ enters the grafted atom's bond to Me, changing the rest of the precursor"], "slab": "The slab was cut from the bulk crystal, with 4 Al–O₃–Al layers, of which the lowest is held. Each outer Al was replaced by three H. Its back is bare and relaxed. Here its cell has 50 Al, 87 O, 26 H and 2 C in all, on 1.37 nm², which makes 0.73 of the added species per nm².", "definition": "A binding energy is the energy that takes one electron out of that atom's core shell, with the other electrons relaxed and the nuclei held, as in the main line of an X-ray photoelectron spectrum (XPS). It counts from the clean face's vacuum level, with the substrate's own lines held where they are on the clean face, as spectra are aligned in practice. A measured spectrum counts from the sample's Fermi level, and so lies several eV lower, so it's the distances between the lines here, the substrate's included, that compare with one. A shift is this line less the other, so that a positive one is a higher binding energy. Its initial-state part is the change in the depth of the shell's Kohn–Sham level without a hole, and its final-state part is the rest, which is negative where the hole is better screened. Satellites, multiplets and vibrations are left out.", "method": "Plane-wave PAW DFT in VASP 6.6.1, in r²SCAN, HSE06 and PBEsol, all on that one structure, with a cutoff of 450 eV, real-space projectors, Gaussian smearing of 0.05 eV, the Γ point, and the Coulomb kernel cut off across the vacuum. The PAW files are Al_GW, O, H and C. Each energy is the difference of two self-consistent total energies, with and without the hole (ΔSCF). The hole is spherical and has no spin, and the rest of the core is frozen. The runs have no spin. The electron leaves the slab. Our own classical correction turns the thin slab, with a hole in every cell, into a thick solid with one hole. It treats the hole as a charge in a layered dielectric (after Komsa and Pasquarello, Phys. Rev. Lett. 110, 095505, 2013), whose permittivity is the slab's own answer to a field in r²SCAN. With a hole the bands' fillings are held, with few or no empty bands, so VASP's warnings of too few bands and of their order are expected. The energy is minimised until a step gains under 3 meV, or for at most 16 steps (twice, if those still gain over 30), in PBEsol from the ground state's orbitals, and then in each other functional from the last one's. That aims at the state which grows out of the ground state, though where the hole pulls an empty level down, electrons can drift into it. Charges are Bader's, from critic2, and count the hole's own. They're only a rough guide to a shift, since a hole makes its atom's basin swell, and the border between two atoms of one element moves easily. So a species' gain of Bader electrons overstates what the hole draws from the slab, most of all where its atom is bonded to the surface. A bond here is a distance within about 0.4 Å of the sum of two covalent radii. For H that is 0.3 Å, so a line's fragment may be named without an H that bridges to the surface.", "scale": "The calculation gives only differences, so each functional is made to match one measured line of each element, which no shift depends on: Al 2p3/2 at 72.7 eV from the Fermi level in aluminium (as given by Preobrajenski et al., 2021), with HSE06 made to match r²SCAN on AlCl3 gas instead; O 1s at 539.9 eV in H2O gas (as given by Ozaki et al., 2016); C 1s at 290.84 eV in CH4 gas (as given by Wang and Chong, 2025). ", "known_errors": "Our lab check was on OH, water and small molecules on oxides, half of them on TiO₂. r²SCAN missed 14 measured shifts between two lines of one element in one sample by 0.30 eV on average, or 11% of their mean size (HSE06 by 0.31 eV and PBEsol by 0.29 eV), and by 1.1 at most, and had the right sign in 14 of the 14 of 0.2 eV or more. It missed 4 distances between lines of unlike elements by 0.34 eV on average, or 0.16% (HSE06 by 0.26 eV and PBEsol by 0.53 eV), and by 0.5 at most. That met our own marks. It had no case like this one, with such a species on this sort of substrate, so these values' errors may be larger. The scale of Al is set in a metallic crystal, and carries over to other materials less well. On such scales r²SCAN's binding energies of gases were off from measurements by -0.1 to +0.1 eV for Sn, -1.2 to -0.3 eV for Ti, -1.1 to -0.3 eV for Cr, +0.3 to +0.4 eV for Fe and +0.2 to +0.9 eV for Co (at most 0.3%), and no other element was tested. A distance between such a line and another element's has that error too, and shifts between like compounds should be surer. On the molecules by which we chose the PAW files, r²SCAN's shifts differed on average from those of all-electron PySCF, whose whole core relaxes, by 0.15 eV for Al (6%; 6 molecules; 0.09 eV in the final-state part alone), 0.03 eV for O (2%; 8 molecules; 0.05 eV in the final-state part alone) and 0.05 eV for C (1%; 10 molecules; 0.03 eV in the final-state part alone). In tests on a few insulators and semiconductors, a line moved by 0.03 eV on average and 0.16 at most with the holes twice as far apart, at the same coverage (21 holes, in PBEsol); by 0.03 eV on average and 0.10 at most with a thicker slab (9 holes, in PBEsol); by 0.01 eV on average and 0.08 at most with a finer k-mesh (15 holes, in PBEsol); by 0.03 eV on average and 0.13 at most with a cutoff of 600 eV and exact projectors (9 holes, in r²SCAN). Between our thin slabs of one compound, the distance of the substrate's own lines from each other varies by up to about 0.4 eV (0.7 in SrTiO₃). No shift of a surface species from a free molecule was checked against measurements, and such a one also has the error of the face's vacuum level. The lines are for this coverage, and include the field of the species in the other cells. In three PBEsol tests outside metals, a quarter of the coverage moved a line by 0.14 to 0.37 eV, or 14 to 27% of the species' change to the vacuum level. A line also depends on its structure: bonds 0.02 Å shorter moved one molecule's Hf 4f by 0.22 eV.", "substrate": {"about": "Its own lines are of a hole on one atom near the clean slab's middle, which is only 4 Å under its outermost atoms, moved by their initial-state shifts to the mean of that element's atoms there.", "binding_energy_eV": {"Al 2p3/2": {"r²SCAN": 77.52, "HSE06": 77.42, "PBEsol": 77.28}, "O 1s": {"r²SCAN": 534.24, "HSE06": 534.16, "PBEsol": 534.34}}, "standard_deviation_of_those_atoms'_levels_in_r²SCAN_eV": {"Al": 0.13, "O": 0.04}, "electronic_permittivity_in_the_slab's_middle_in_r²SCAN": 3.1, "change_of_the_vacuum_level_from_the_clean_face's_in_r²SCAN_eV": 0.88}, "lines": [{"line": "Al 2p3/2", "atom": "Al1", "which_is": "Al in C2H6AlO3, bonded to O and C, and to 3 O of the surface", "atoms_like_it_with_itself": 1, "bond_lengths_ang": {"O": [1.85], "C": [1.96], "surface O": [1.77, 1.9, 2.23]}, "height_over_the_clean_face's_outermost_heavy_atom_ang": 1.3, "binding_energy_eV": {"r²SCAN": 77.44, "HSE06": 77.38, "PBEsol": 77.27}, "shifts": [{"from": "the substrate's own line", "eV": {"r²SCAN": -0.08, "HSE06": -0.04, "PBEsol": -0.01}, "initial-state_part_in_r²SCAN_eV": -0.34, "final-state_part_in_r²SCAN_eV": 0.26}, {"from": "free AlMe3's Al bonded to 3 C", "eV": {"r²SCAN": -1.9, "HSE06": -1.92, "PBEsol": -2.05}, "initial-state_part_in_r²SCAN_eV": -0.93, "final-state_part_in_r²SCAN_eV": -0.97}], "in_r²SCAN": {"bader_charge_without_and_with_the_hole_e": [2.43, 2.73], "species'_gain_of_bader_electrons_with_the_hole": 0.28, "correction_for_the_hole's_images_already_included_eV": 2.41}}, {"line": "O 1s", "atom": "O2", "which_is": "O in C2H6AlO3, bonded to O and Al", "atoms_like_it_with_itself": 1, "bond_lengths_ang": {"O": [1.43], "Al": [1.85]}, "hydrogen_bonds": ["accepted from O, 1.83 Å from the H"], "height_over_the_clean_face's_outermost_heavy_atom_ang": 2.2, "binding_energy_eV": {"r²SCAN": 535.92, "HSE06": 535.98, "PBEsol": 535.99}, "shifts": [{"from": "the substrate's own line", "eV": {"r²SCAN": 1.68, "HSE06": 1.82, "PBEsol": 1.65}, "initial-state_part_in_r²SCAN_eV": 1.47, "final-state_part_in_r²SCAN_eV": 0.21}, {"from": "free O3's O bonded to O", "eV": {"r²SCAN": -5.83, "HSE06": -5.78, "PBEsol": -5.79}, "initial-state_part_in_r²SCAN_eV": -4.02, "final-state_part_in_r²SCAN_eV": -1.81}], "in_r²SCAN": {"bader_charge_without_and_with_the_hole_e": [-0.73, -0.39], "species'_gain_of_bader_electrons_with_the_hole": 0.13, "correction_for_the_hole's_images_already_included_eV": 2.54}}, {"line": "C 1s", "atom": "C3", "which_is": "C in C2H6AlO3, bonded to 3 H and Al", "atoms_like_it_with_itself": 1, "bond_lengths_ang": {"H": [1.09, 1.1, 1.1], "Al": [1.96]}, "height_over_the_clean_face's_outermost_heavy_atom_ang": 2.7, "binding_energy_eV": {"r²SCAN": 287.17, "HSE06": 287.2, "PBEsol": 287.27}, "shifts": [{"from": "free AlMe3's C bonded to 3 H and Al", "eV": {"r²SCAN": -2.28, "HSE06": -2.28, "PBEsol": -2.27}, "initial-state_part_in_r²SCAN_eV": -1.46, "final-state_part_in_r²SCAN_eV": -0.82}], "in_r²SCAN": {"bader_charge_without_and_with_the_hole_e": [-0.67, -1.33], "species'_gain_of_bader_electrons_with_the_hole": 0.1, "correction_for_the_hole's_images_already_included_eV": 2.58}}, {"line": "O 1s", "atom": "O4", "which_is": "O in C2H6AlO3, bonded to C and O", "atoms_like_it_with_itself": 1, "bond_lengths_ang": {"C": [1.42], "O": [1.46]}, "hydrogen_bonds": ["accepted from O, 1.95 Å from the H"], "height_over_the_clean_face's_outermost_heavy_atom_ang": 2.7, "doubt": "Its energy was slow to settle, probably as electrons drifted into a level that the hole pulls down. So every functional's value may include some or all of that transfer, and a measured line may be split, or lie higher. ", "binding_energy_eV": {"r²SCAN": 537.56, "HSE06": 537.67, "PBEsol": 537.62}, "shifts": [{"from": "the substrate's own line", "eV": {"r²SCAN": 3.32, "HSE06": 3.51, "PBEsol": 3.28}, "initial-state_part_in_r²SCAN_eV": 3.22, "final-state_part_in_r²SCAN_eV": 0.1}, {"from": "free O3's O bonded to O", "eV": {"r²SCAN": -4.19, "HSE06": -4.09, "PBEsol": -4.15}, "initial-state_part_in_r²SCAN_eV": -2.27, "final-state_part_in_r²SCAN_eV": -1.92}], "in_r²SCAN": {"bader_charge_without_and_with_the_hole_e": [-0.63, -0.38], "species'_gain_of_bader_electrons_with_the_hole": 0.12, "correction_for_the_hole's_images_already_included_eV": 2.55}}, {"line": "O 1s", "atom": "O5", "which_is": "O in C2H6AlO3, bonded to 2 O", "atoms_like_it_with_itself": 1, "bond_lengths_ang": {"O": [1.43, 1.46]}, "height_over_the_clean_face's_outermost_heavy_atom_ang": 3.1, "rerun": "So r²SCAN and HSE06 were run again from r²SCAN's own ground state, which stops sooner, with less of that transfer, and those are the values here. Where a transfer is real, the first value may be the better one. PBEsol's correction for the images takes the new dipole too. At first r²SCAN gave 538.33 eV.", "doubt": "Its energy was slow to settle, probably as electrons drifted into a level that the hole pulls down. So every functional's value may include some or all of that transfer, and a measured line may be split, or lie higher. ", "binding_energy_eV": {"r²SCAN": 538.51, "HSE06": 538.61, "PBEsol": 538.56}, "shifts": [{"from": "the substrate's own line", "eV": {"r²SCAN": 4.27, "HSE06": 4.45, "PBEsol": 4.21}, "initial-state_part_in_r²SCAN_eV": 4.07, "final-state_part_in_r²SCAN_eV": 0.2}, {"from": "free O3's O bonded to 2 O", "eV": {"r²SCAN": -8.79, "HSE06": -8.91, "PBEsol": -8.7}, "initial-state_part_in_r²SCAN_eV": -6.43, "final-state_part_in_r²SCAN_eV": -2.36}], "in_r²SCAN": {"bader_charge_without_and_with_the_hole_e": [-0.09, 0.01], "species'_gain_of_bader_electrons_with_the_hole": 0.16, "correction_for_the_hole's_images_already_included_eV": 2.54}}, {"line": "C 1s", "atom": "C6", "which_is": "C in C2H6AlO3, bonded to 3 H and O", "atoms_like_it_with_itself": 1, "bond_lengths_ang": {"H": [1.09, 1.09, 1.09], "O": [1.42]}, "height_over_the_clean_face's_outermost_heavy_atom_ang": 3.2, "binding_energy_eV": {"r²SCAN": 290.73, "HSE06": 290.77, "PBEsol": 290.66}, "shifts": [{"from": "free AlMe3's C bonded to 3 H and Al", "eV": {"r²SCAN": 1.27, "HSE06": 1.29, "PBEsol": 1.11}, "initial-state_part_in_r²SCAN_eV": 1.7, "final-state_part_in_r²SCAN_eV": -0.43}], "in_r²SCAN": {"bader_charge_without_and_with_the_hole_e": [0.46, -0.61], "species'_gain_of_bader_electrons_with_the_hole": 0.07, "correction_for_the_hole's_images_already_included_eV": 2.64}}, {"line": "O 1s", "atom": "O7", "which_is": "surface O bonded to H and 2 Al, and to Al of the species", "atoms_like_it_with_itself": 1, "bond_lengths_ang": {"H": [0.97], "Al": [1.87, 1.93], "species Al": [2.23]}, "hydrogen_bonds": ["donated to O, 1.87 Å from the H"], "height_over_the_clean_face's_outermost_heavy_atom_ang": -0.1, "binding_energy_eV": {"r²SCAN": 535.9, "HSE06": 535.83, "PBEsol": 535.88}, "shifts": [{"from": "the substrate's own line", "eV": {"r²SCAN": 1.66, "HSE06": 1.67, "PBEsol": 1.54}, "initial-state_part_in_r²SCAN_eV": 1.03, "final-state_part_in_r²SCAN_eV": 0.63}], "in_r²SCAN": {"bader_charge_without_and_with_the_hole_e": [-1.52, -0.94], "correction_for_the_hole's_images_already_included_eV": 2.23}}, {"line": "O 1s", "atom": "O8", "which_is": "surface O bonded to H and 2 Al, and to Al of the species", "atoms_like_it_with_itself": 1, "bond_lengths_ang": {"H": [0.99], "Al": [1.86, 2.19], "species Al": [1.9]}, "hydrogen_bonds": ["donated to O, 1.96 Å from the H", "donated to O, 2.13 Å from the H"], "height_over_the_clean_face's_outermost_heavy_atom_ang": 0.1, "binding_energy_eV": {"r²SCAN": 536.27, "HSE06": 536.19, "PBEsol": 536.21}, "shifts": [{"from": "the substrate's own line", "eV": {"r²SCAN": 2.03, "HSE06": 2.04, "PBEsol": 1.87}, "initial-state_part_in_r²SCAN_eV": 1.45, "final-state_part_in_r²SCAN_eV": 0.58}], "in_r²SCAN": {"bader_charge_without_and_with_the_hole_e": [-1.55, -0.98], "correction_for_the_hole's_images_already_included_eV": 2.24}}, {"line": "O 1s", "atom": "O9", "which_is": "surface O bonded to 2 Al, and to Al of the species", "atoms_like_it_with_itself": 1, "bond_lengths_ang": {"Al": [1.79, 1.91], "species Al": [1.77]}, "hydrogen_bonds": ["accepted from O, 2.16 Å from the H"], "height_over_the_clean_face's_outermost_heavy_atom_ang": 0.0, "binding_energy_eV": {"r²SCAN": 533.93, "HSE06": 533.85, "PBEsol": 534.04}, "shifts": [{"from": "the substrate's own line", "eV": {"r²SCAN": -0.31, "HSE06": -0.31, "PBEsol": -0.3}, "initial-state_part_in_r²SCAN_eV": -0.65, "final-state_part_in_r²SCAN_eV": 0.34}], "in_r²SCAN": {"bader_charge_without_and_with_the_hole_e": [-1.64, -0.92], "correction_for_the_hole's_images_already_included_eV": 2.23}}], "agreement_of_the_functionals": {"shifts_whose_sign_they_agree_on": 12, "shifts_whose_sign_they_disagree_on": 0, "other_shifts_within_0.1_eV_of_zero_in_one_or_more": 1, "their_mean_span": "0.13 eV, or 5% of the shifts' mean size"}, "clean_face's_top_atoms'_binding_energies_in_r²SCAN_eV": ["O bonded to H and 2 Al, 0.0 Å deep: 535.89", "Al bonded to 6 O, 0.9 Å deep: 77.47", "Al bonded to 6 O, 1.2 Å deep: 77.80", "O bonded to 4 Al, 2.2 Å deep: 534.48"], "structure": {"about": "In Å, with z along the outward normal. The atoms with lines are numbered, and the rest of the species and the slab's nearest atoms follow.", "cell_ang": [[12.576, 0.0, 0.0], [-6.288, 10.891, 0.0], [0.0, 0.0, 21.0]], "atoms": ["Al1 0.00 0.00 0.00", "O2 1.35 0.91 0.89", "C3 -1.06 -0.80 1.44", "O4 3.24 -0.39 1.37", "O5 1.88 -0.06 1.79", "C6 4.08 0.63 1.90", "O7 -1.31 -1.18 -1.36", "O8 1.19 -0.86 -1.21", "O9 -0.43 1.10 -1.32", "H 3.99 0.68 2.98", "H 3.86 1.59 1.43", "H 5.09 0.32 1.62", "H -0.76 -0.50 2.44", "H -2.12 -0.54 1.31", "H -1.01 -1.90 1.41", "H -0.99 -2.09 -1.33", "H 1.99 -0.29 -1.28", "Al 0.60 2.28 -2.17", "H 2.25 1.73 -0.47", "Al 1.54 -2.37 -2.24", "Al -2.94 -0.81 -2.21", "Al -0.28 -0.22 -2.69", "H 3.94 -0.49 -0.44", "H -2.58 1.33 -1.30", "H -1.65 -3.59 -1.14", "O -1.86 0.15 -3.51", "O 0.93 0.84 -3.52", "O 2.18 1.83 -1.43", "O 0.15 -1.88 -3.46", "O -2.66 -2.27 -3.45", "O 0.32 -3.43 -1.32", "O 3.05 -2.84 -1.36", "H -3.67 -2.18 -0.45", "H -5.75 0.49 -0.46", "O 2.64 -1.42 -3.46", "O -0.75 2.76 -3.47", "O -3.34 0.71 -1.33", "H 3.22 -2.59 -0.45", "O 3.94 -0.37 -1.39"]}, "run_times": ["the ground state of a slab in VASP, in PBEsol and then r²SCAN and then HSE06, with its answer to a field (165 atoms): 1,560 s on 16 vCPUs (AMD EPYC).", "a core hole of a slab in VASP, in PBEsol and then r²SCAN and then HSE06, 9 runs (165 atoms): 1,011 to 1,993 s each on 16 vCPUs (AMD EPYC, Intel Xeon).", "a core hole of a slab in VASP, in r²SCAN and then HSE06 (165 atoms): 1,228 s on 16 vCPUs (AMD EPYC)."]}